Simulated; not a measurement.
{"formula": "NaCdIn2(PO4)3", "space_group": "C2/c", "property": "orbital make-up of the electronic states", "method": {"name": "r²SCAN, with Löwdin's projections of the states", "program": "our DFT code", "known_error": "In our tests on 61 crystals, our DFT code and VASP agreed within 0.05 eV on a centre and 1 point on a share nine times in ten, but another choice of orbitals often changes a share by 10 to 60% of itself, and typically moves a centre by 0.1 eV, or by 0.3 for an early metal's d and 0.7 for a metal's p."}, "notes": ["Our DFT code projects the states on free atoms' orbitals, made orthogonal by Löwdin's method, and our own script averages over energy, so counts and shares are approximate.", "A shell's centre is the mean energy of the middle 80% of its filled states, over all its element's atoms, and its marks are the means around their 10% and 90% points. Its count includes its share of the bonds, so a formally empty shell has one too.", "What a shell has below the lowest energy that is counted, as in the 2s bands of N, O and F, is left out, so its count can be short.", "In our tests against measurement (in arXiv:1505.05245 and arXiv:2007.11150), r²SCAN put the d states of Zn and Cd 1.6 to 3.2 eV too high.", "Energies are from the valence-band top, and states are counted down to −12 eV, or −17 for Cd 4d and In 5s. A shell may have gaps between its marks, so its centre is a mean and needn't be a level. Weight in a distant band can pull a mark far out, and the centre too.", "The shares of the highest filled and the lowest empty state are means over any states that are degenerate with them. Those within 0.3 eV can differ, since a flatter band nearby can outweigh that state.", "These states are calculated without spin–orbit coupling, which would split In 5p.", "The remaining notes are on the crystal's structure and ground state.", "The gap in r²SCAN is typically 20 to 30% too narrow, by our tests."], "caution": "Some of these results are doubtful; see the notes after them.", "values": {"filled_shells": {"Cd 4d": {"electrons_per_atom": 10.0, "centre_eV": -5.88, "lower_mark_eV": -6.6, "upper_mark_eV": -3.9}, "In 5s": {"electrons_per_atom": 0.5, "centre_eV": -6.18, "lower_mark_eV": -8.5, "upper_mark_eV": -2.8}, "In 5p": {"electrons_per_atom": 0.7, "centre_eV": -4.58, "lower_mark_eV": -7.7, "upper_mark_eV": -1.9}, "P 3p": {"electrons_per_atom": 1.0, "centre_eV": -4.85, "lower_mark_eV": -6.4, "upper_mark_eV": -2.5}, "O 2p": {"electrons_per_atom": 5.0, "centre_eV": -2.61, "lower_mark_eV": -6.2, "upper_mark_eV": -0.4}}, "shares_within_0.3_eV_of_the_valence_band_top_percent": {"O 2p": 96, "Cd 4d": 2, "the rest": 2}, "shares_within_0.3_eV_of_the_conduction_band_bottom_percent": {"In 5s": 38, "O 2p": 6, "In 5p": 1, "P 3p": 1, "the rest": 53}, "shares_of_the_highest_filled_state_percent": {"O 2p": 94, "Cd 4d": 3, "the rest": 2}, "shares_of_the_lowest_empty_state_percent": {"In 5s": 39, "O 2p": 4, "P 3p": 1, "the rest": 56}}, "structure": {"cell": {"a": 12.568, "b": 12.994, "c": 6.599, "beta": 115.32}, "sites": [["Na", "4a", 0, 0, 0], ["Cd", "4e", 0, 0.2378, 0.25], ["In", "8f", 0.2199, 0.3499, 0.131], ["P", "4e", 0, 0.7873, 0.25], ["P", "8f", 0.2443, 0.3901, 0.6364], ["O", "8f", 0.0471, 0.282, 0.9606], ["O", "8f", 0.0932, 0.1401, 0.7351], ["O", "8f", 0.1257, 0.1009, 0.3151], ["O", "8f", 0.1732, 0.3373, 0.4064], ["O", "8f", 0.1914, 0.4943, 0.6458], ["O", "8f", 0.2298, 0.3192, 0.8151]], "relaxed_in": "r²SCAN", "starting_structure": "a measured one from the Crystallography Open Database"}, "ground_state": {"method": "r²SCAN", "program": "our DFT code", "energy_above_hull_meV_per_atom": 0, "magnetic_order": "none"}, "notes_on_the_results": {"notes": ["The rest of the states lies in shells that aren't named, such as most elements' outer s, or in no orbital, as between the atoms. At the conduction-band bottom it is so large that the named shells are a poor description. Most metals' empty p shells aren't projected on, so their neighbours' counts and shares take in part of that weight."]}, "run_times": {"this_property": ["Our DFT code, r²SCAN single point with density of states (38 atoms, 45 k-points, 490-point k-mesh for the density of states): 1.8 min on 16 vCPUs (AMD EPYC)."]}}